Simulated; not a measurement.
{"subject": "Diffusion of one Ru adatom on one layer of pseudomorphic Zn on Cu(100)", "series": ["Adatoms on one layer of pseudomorphic Zn on Cu(100), in which the adatom changes", "Ru adatoms on Cu(100), with a pseudomorphic cap beneath them, in which the cap changes"], "substrate": "The cell has Cu₆₄Zn₁₆ and one adatom, in 10.07 × 10.07 Å at 90°, and is 22.6 Å high. It was cut from the fcc crystal (a = 3.561 Å in r²SCAN+rVV10), with close-packed rows along x, and its lowest 32 atoms are held. The added element's arrangement is a chosen model, begun on the sites that continue the metal's own stacking, and wasn't compared with others, such as mixed, clustered or misfitted ones. The clean slab was relaxed in each semilocal method, also from one random shake, which found nothing lower by over 0.02 eV. The lowest site's slab was also relaxed without its adatom. It ended under that clean slab, by 0.24 eV in r²SCAN+rVV10 (with atoms moved by up to 1.3 Å), 0.18 eV in PBEsol (with atoms moved by up to 1.3 Å) and 0.28 eV in RPBE (with atoms moved by up to 1.4 Å). So there adsorption energies count from that reconstructed layer, which this cell's size may select, and whose arrangement the site may or may not share. The clean surface's other values, the changes from it and the names of places are of the first structure. No other reconstruction was tried, whatever the real face does.", "method": {"r²SCAN+rVV10": "Plane-wave PAW in the DFT code, with a cutoff of 450 eV (the middle of a smooth one), 3 × 3 k-points centred on Γ, Gaussian smearing of 0.15 eV extrapolated to zero, and a dipole correction. Spin is collinear, with a free moment. Each site and saddle is converged to 0.03 eV/Å on DFT's own forces, and each saddle's DFT curvature along its path is negative or nearly zero, unless a doubt says otherwise. Forces had an SCF tolerance of 1e-6 eV an atom, which is looser than the default. Each energy had the default, and the program's search for lower electronic states.", "PBEsol": "Converged in the same way at its own lattice constant (+0.1%), with a cutoff of 420 eV. Its points began at r²SCAN+rVV10's, and it had no search of its own for other sites or paths.", "RPBE": "Converged in the same way at its own lattice constant (+3.2%), with a cutoff of 420 eV. Its points began at r²SCAN+rVV10's, and it had no search of its own for other sites or paths.", "search": "The learned potential PET-MAD-S v1.6.0, corrected to this case's 114 r²SCAN+rVV10 points, proposed the structures. From 5 unlike places it found 4 sites and traced 55 paths between sites, and 6 exchanges with one surface atom, of which DFT followed the lowest if it came within about 0.6 eV of the hops. Every energy here is DFT's, but which sites a saddle joins, and the stability of each point in other directions, rest on that corrected potential.", "left_out": "The energies have no zero-point or thermal part, and no spin–orbit coupling. The cell is neutral, and the surface has no defects but those named."}, "known_errors": ["No measurement on a strained, capped, alloyed or partly covered metal was compared. Against 87 measured barriers on flat faces, mostly of metals, r²SCAN+rVV10's median error is 26% (0.08 eV), more often too high than too low, which misses our mark of 20%. Between cases that share an adatom or a substrate and differ by over 0.1 eV, it has the right order in 169 of 186 pairs, with a mean error of 47% of the mean difference. The measurements have errors too, and those of different laboratories sometimes differ severalfold. On the 67 that all three have, the median errors are 25% in r²SCAN+rVV10, 26% in PBEsol and 19% in RPBE.", "Against 26 measured adsorption energies of metal atoms, nearly all on metals, r²SCAN+rVV10's median error is 26% (0.53 eV; always guessing the measured median gives 15%), and it binds too strongly in 21. That misses our mark of 10%.", "A harder search from other starts, begun on another potential, was made for 24 random cases of this sort. It changed none of 31 barriers by over 0.03 eV, and 2 more had a value in only one of the searches. Rearranged structures are only met by chance, and it met one over 0.1 eV below the usual search's lowest in 1 of those cases. In one its lowest site was 1.6 eV (20%) higher.", "In 15 random cases on flat metals, two more layers with a finer k-mesh and more vacuum changed barriers by a mean of 0.01 eV (2% of their mean size) and at most 0.03 eV, and adsorption energies by a mean of 0.04 eV (1% or less of their mean size) and at most 0.14 eV. In 1 case the larger cell gave no barrier. In one more the two cells' lowest sites were unlike structures, 2.8 eV apart.", "In 11 random cases on flat metals, a wider cell changed barriers by a mean of 0.01 eV (3% of their mean size) and at most 0.07 eV, and adsorption energies by a mean of 0.04 eV (1% of their mean size) and at most 0.11 eV. In one more the two cells' lowest sites were unlike structures, 1.1 eV apart."], "meanings": "An adsorption energy is from the clean slab and the free atom, and is negative where the atom binds. A barrier for hopping is the highest saddle on the lowest route that was found from the adatom's lowest site to a copy of it, less that site's energy. A structure counts as rearranged, and not as a site, if an atom of the slab has left its place, or if the adatom lies over 2 Å below where it would touch the slab from above (by covalent radii). In an exchange the adatom takes a surface atom's place, and that atom becomes the adatom. Its barrier also counts from the lowest site.", "doubts": ["Some of these results are doubtful; see the notes after them."], "energies_eV": {"barrier for exchange with a surface atom": {"r²SCAN+rVV10": 0.599, "PBEsol": 0.495, "RPBE": 0.422}, "adsorption energy": {"r²SCAN+rVV10": -4.19, "PBEsol": -5.022, "RPBE": -3.714}, "energy after an exchange, from the adatom's lowest site": {"r²SCAN+rVV10": -1.439}}, "not_found": ["The barrier for hopping in the easiest direction isn't given in r²SCAN+rVV10, PBEsol and RPBE, as a structure that it uses has a whole endless row of the surface slid along, which only so small a cell allows.", "The adsorption energy in the rearranged structure isn't given in r²SCAN+rVV10, as a structure that it uses has a whole endless row of the surface slid along, which only so small a cell allows."], "agreement_between_methods": ["The adsorption energy spans 1.308 eV among these 3 methods, or 30% of their mean size.", "They agree on the sign of each energy that more than one of them gives."], "rates_per_second": {"about": "At 25, 100, 250 and 400 °C, for crossing one copy of that saddle from the site that its barrier counts from, by transition-state theory with no tunnelling or recrossing. The prefactors haven't been checked against measurements, and an error of 0.1 eV in a barrier changes a rate 49-fold at 25 °C and 5.6-fold at 400 °C.", "exchange with a surface atom": {"prefactor": "6.2e12, 7.8e12, 1.1e13, 1.4e13 (assumed to be kT/h, so these rates may be tenfold off or more)", "r²SCAN+rVV10": "4.7e2, 6.3e4, 1.8e7, 4.6e8", "PBEsol": "2.7e4, 1.6e6, 1.9e8, 2.8e9", "RPBE": "4.6e5, 1.6e7, 9.4e8, 9.7e9", "fastest_over_slowest": "9.8e2, 2.5e2, 51, 21"}}, "routes_in_r²SCAN+rVV10": {"barrier for exchange with a surface atom": "On the corrected potential the Zn atom that is pushed out ends 1.4 Å from where the adatom was."}, "sites_and_saddles_in_r²SCAN+rVV10": {"lowest site": {"nearest_neighbours_A": "2 Zn at 2.46, 2 Zn at 2.47", "height_over_the_clean_slab's_outermost_atom_A": 1.63, "most_displaced_atom_of_the_slab": "Zn, by 1.32 Å, with its neighbours 1 Zn at 2.51, 1 Zn at 2.53, 1 Cu at 2.59, 1 Cu at 2.61, 1 Zn at 2.64, 1 Zn at 2.65, 1 Zn at 2.66, 1 Zn at 2.69 Å", "adatom's_Bader_charge_e": -0.28, "adatom's_Hirshfeld_moment_muB": 1.73, "cell's_moment_muB": 1.47, "atoms_around_the_adatom_A": "Ru 0.00 0.00 0.00; Zn -1.29 -1.40 -1.56; Zn 1.29 -1.40 -1.56; Zn -1.29 1.40 -1.57; Zn 1.30 1.39 -1.57; Cu 0.00 -0.07 -3.44; Zn 0.00 3.73 -1.27"}, "saddle of the hop, whose barrier isn't given": {"energy_over_the_lowest_site_eV": 0.631, "nearest_neighbours_A": "1 Zn at 2.36, 2 Zn at 2.46", "height_over_the_clean_slab's_outermost_atom_A": 1.78, "most_displaced_atom_of_the_slab": "Zn, by 1.37 Å, with its neighbours 1 Ru at 2.46, 1 Zn at 2.51, 1 Zn at 2.57, 1 Cu at 2.58, 1 Zn at 2.59, 1 Zn at 2.60, 1 Zn at 2.66, 1 Cu at 2.75 Å", "adatom's_Bader_charge_e": -0.24, "adatom's_Hirshfeld_moment_muB": 1.73, "cell's_moment_muB": 1.63, "adatom's_rough_share_of_the_motion_along_the_path": 0.53, "atoms_around_the_adatom_A": "Ru 0.00 0.00 0.00; Zn -1.22 0.00 -2.01; Zn 1.62 1.28 -1.33; Zn 1.63 -1.28 -1.33; Zn -0.77 2.43 -1.55; Zn -0.76 -2.43 -1.55; Cu 0.20 1.26 -3.68; Cu 0.20 -1.27 -3.68; Zn -3.72 0.00 -1.80"}, "saddle of the exchange": {"energy_over_the_lowest_site_eV": 0.599, "nearest_neighbours_A": "1 Zn at 2.38, 1 Zn at 2.40, 1 Zn at 2.53, 1 Zn at 2.56", "height_over_the_clean_slab's_outermost_atom_A": 1.49, "most_displaced_atom_of_the_slab": "Zn, by 1.31 Å, with its neighbours 1 Zn at 2.34, 1 Ru at 2.38, 1 Zn at 2.47, 1 Zn at 2.49, 1 Cu at 2.63 Å", "adatom's_Bader_charge_e": -0.31, "adatom's_Hirshfeld_moment_muB": 1.47, "cell's_moment_muB": 1.3, "adatom's_rough_share_of_the_motion_along_the_path": 0.0, "atoms_around_the_adatom_A": "Ru 0.00 0.00 0.00; Zn -0.31 -2.22 -0.77; Zn -1.10 1.41 -1.60; Zn 1.53 1.40 -1.44; Zn 1.87 -1.18 -1.29; Zn -2.44 -0.98 -1.14; Cu 0.31 -0.12 -3.21; Zn 0.23 3.63 -1.10; Cu -2.20 -0.04 -3.41; Zn -3.57 1.36 -1.48"}, "end of the exchange": {"energy_over_the_lowest_site_eV": -1.439, "nearest_neighbours_A": "1 Zn at 2.34, 2 Cu at 2.48, 2 Zn at 2.53, 4 Zn at 2.63", "height_over_the_clean_slab's_outermost_atom_A": 0.11, "most_displaced_atom_of_the_slab": "Zn, by 2.76 Å, with its neighbours 1 Ru at 2.34 Å", "adatom's_Bader_charge_e": -0.56, "adatom's_Hirshfeld_moment_muB": 0.0, "change_in_the_work_function_eV": -0.49, "atoms_around_the_adatom_A": "Ru 0.00 0.00 0.00; Zn 0.00 -0.02 2.34; Cu 0.00 1.27 -2.13; Cu 0.00 -1.27 -2.13; Zn -2.50 0.00 0.37; Zn 2.50 0.00 0.36; Zn -1.24 -2.32 -0.10; Zn 1.24 -2.32 -0.10; Zn 1.24 2.32 -0.10; Zn -1.24 2.32 -0.10; Cu 2.51 -1.22 -2.01; Cu 2.51 1.22 -2.01; Cu -2.51 -1.22 -2.01; Cu -2.51 1.22 -2.01; Cu 1.27 0.00 -3.83; Cu -1.28 0.00 -3.83"}, "other site 1": {"energy_over_the_lowest_site_eV": 0.377, "place": "a fourfold hollow", "nearest_neighbours_A": "4 Zn at 2.47", "height_over_the_clean_slab's_outermost_atom_A": 1.71, "most_displaced_atom_of_the_slab": "Zn, by 0.08 Å", "adatom's_Bader_charge_e": -0.25, "adatom's_Hirshfeld_moment_muB": 1.77, "cell's_moment_muB": 1.64, "atoms_around_the_adatom_A": "Ru 0.00 0.00 0.00; Zn 1.30 -1.28 -1.66; Zn -1.30 1.28 -1.66; Zn -1.28 -1.30 -1.66; Zn 1.28 1.30 -1.66; Cu 0.00 0.00 -3.58"}, "other site 2": {"energy_over_the_lowest_site_eV": 0.474, "nearest_neighbours_A": "2 Zn at 2.42, 1 Zn at 2.52, 1 Zn at 2.55", "height_over_the_clean_slab's_outermost_atom_A": 1.81, "most_displaced_atom_of_the_slab": "Zn, by 0.94 Å, with its neighbours 1 Zn at 2.54, 1 Ru at 2.55, 1 Zn at 2.60, 1 Cu at 2.64, 1 Cu at 2.67, 1 Zn at 2.68, 1 Zn at 2.70 Å", "adatom's_Bader_charge_e": -0.25, "adatom's_Hirshfeld_moment_muB": 1.77, "cell's_moment_muB": 1.55, "atoms_around_the_adatom_A": "Ru 0.00 0.00 0.00; Zn -0.81 1.67 -1.55; Zn 0.92 -1.28 -1.84; Zn -1.65 -0.90 -1.69; Zn 1.74 1.24 -1.38; Cu -0.30 0.15 -3.67; Zn -3.29 1.37 -1.49; Zn 3.41 -1.03 -1.80"}, "rearranged structure": {"energy_over_the_lowest_site_eV": -1.476, "nearest_neighbours_A": "1 Zn at 2.42, 1 Zn at 2.51, 1 Zn at 2.54, 1 Cu at 2.57, 1 Cu at 2.58, 1 Zn at 2.62, 1 Zn at 2.63, 1 Zn at 2.64, 1 Cu at 2.65, 1 Cu at 2.66", "height_over_the_clean_slab's_outermost_atom_A": 0.01, "most_displaced_atom_of_the_slab": "Zn, by 4.23 Å, with its neighbours 1 Ru at 2.42, 1 Zn at 2.57, 1 Zn at 2.61 Å", "adatom's_Bader_charge_e": -0.48, "adatom's_Hirshfeld_moment_muB": 0.0, "atoms_around_the_adatom_A": "Ru 0.00 0.00 0.00; Zn 1.21 -1.11 1.78; Zn -0.01 2.51 0.05; Zn -0.06 -2.54 0.00; Cu -1.11 -1.25 -1.95; Cu -1.12 1.28 -1.94; Zn -2.27 1.25 0.38; Zn -2.30 -1.23 0.34; Zn 2.64 0.06 -0.01; Cu 1.39 1.28 -1.86; Cu 1.41 -1.25 -1.88; Zn 2.71 -2.50 0.07; Zn 2.65 2.56 -0.02; Cu 0.17 0.02 -3.70"}}, "clean_surface": {"work_function_eV": {"r²SCAN+rVV10": 4.53, "PBEsol": 4.48, "RPBE": 4.19}, "top_layer's_d_band_centre_from_the_Fermi_level_eV": {"r²SCAN+rVV10": {"Zn": -7.67}}}, "free_atom": {"moment_muB": {"r²SCAN+rVV10": 4.0, "PBEsol": 4.0, "RPBE": 4.0}}, "notes_on_the_results": {"doubts": ["r²SCAN+rVV10 converged on a lower minimum than the one given, which the search's last paths don't include, so it may have missed a lower site.", "The search met a structure in which the atom has gone beneath the surface, or displaced or reacted with its atoms, and which is 1.48 eV lower in r²SCAN+rVV10. So any barriers are those of a metastable adatom, and the barrier to that structure, which wasn't calculated, may be lower.", "At the saddle of the exchange an atom far from the adatom has moved by 1.2 Å, so its energy probably depends on the cell's size.", "At the rearranged structure an atom far from the adatom has moved by 1.3 Å, so its energy probably depends on the cell's size.", "The methods give the adatom unlike spins at its lowest site, with 1.7 μB in r²SCAN+rVV10, 0.0 μB in PBEsol and 0.6 μB in RPBE."]}, "run_times": ["r²SCAN+rVV10 relaxation of a bulk metal in the DFT code (1 atoms): 8 s on 8 vCPUs (AMD EPYC).", "r²SCAN+rVV10 relaxation of a clean slab (80 atoms): 408 s on 16 vCPUs (AMD EPYC).", "search for sites and paths on the learned potential PET-MAD-S v1.6.0 (81 atoms): 349 s on 8 vCPUs (Intel Xeon).", "r²SCAN+rVV10 single points that steer the search in the DFT code, 15 runs (81 atoms): 128 to 646 s each on 16 vCPUs (AMD EPYC, AMD EPYC 9755, Intel Xeon, Intel Xeon 6975P-C).", "search for sites and paths on the learned potential PET-MAD-S v1.6.0, corrected to the DFT points so far (81 atoms): 2,781 s on 8 vCPUs (Intel Xeon).", "search for sites and paths on the learned potential PET-MAD-S v1.6.0, corrected to the DFT points so far, 11 runs (81 atoms): 1,591 to 3,669 s each on 16 vCPUs (AMD EPYC, Intel Xeon).", "r²SCAN+rVV10 points that settle a minimum, and its search for lower states, in the DFT code, 7 runs (81 atoms): 381 to 2,239 s each on 16 vCPUs (AMD EPYC, AMD EPYC 9755, Intel Xeon).", "r²SCAN+rVV10 points that settle a saddle, and its search for lower states, in the DFT code, 12 runs (81 atoms): 550 to 2,356 s each on 16 vCPUs (AMD EPYC, Intel Xeon).", "r²SCAN+rVV10 single point of a clean slab, with the search for lower states, in the DFT code (80 atoms): 355 s on 16 vCPUs (AMD EPYC).", "r²SCAN+rVV10 states of a free atom in the DFT code (1 atoms): 40 s on 8 vCPUs (AMD EPYC).", "PBEsol relaxation of a bulk metal in the DFT code (1 atoms): 7 s on 8 vCPUs (AMD EPYC).", "PBEsol relaxation of a clean slab, 2 runs (80 atoms): 11 to 206 s each on 16 vCPUs (AMD EPYC).", "PBEsol single point of a clean slab, with the search for lower states, in the DFT code (80 atoms): 316 s on 16 vCPUs (AMD EPYC).", "PBEsol states of a free atom in the DFT code (1 atoms): 14 s on 8 vCPUs (AMD EPYC).", "PBEsol points that settle a minimum, and its search for lower states, in the DFT code (81 atoms): 930 s on 16 vCPUs (AMD EPYC 9755).", "PBEsol points that settle a saddle, and its search for lower states, in the DFT code, 3 runs (81 atoms): 654 to 1,674 s each on 16 vCPUs (AMD EPYC, Intel Xeon).", "RPBE relaxation of a bulk metal in the DFT code (1 atoms): 6 s on 8 vCPUs (AMD EPYC).", "RPBE relaxation of a clean slab, 2 runs (80 atoms): 18 to 204 s each on 16 vCPUs (AMD EPYC).", "RPBE single point of a clean slab, with the search for lower states, in the DFT code (80 atoms): 328 s on 16 vCPUs (AMD EPYC).", "RPBE states of a free atom in the DFT code (1 atoms): 16 s on 8 vCPUs (AMD EPYC).", "RPBE points that settle a minimum, and its search for lower states, in the DFT code (81 atoms): 673 s on 16 vCPUs (Intel Xeon 6975P-C).", "RPBE points that settle a saddle, and its search for lower states, in the DFT code, 3 runs (81 atoms): 518 to 3,427 s each on 16 vCPUs (AMD EPYC 9755, AMD EPYC 9R45, Intel Xeon).", "r²SCAN+rVV10 single points that steer the search in the DFT code (81 atoms): 26 s on one H100.", "r²SCAN+rVV10 points that settle a minimum, and its search for lower states, in the DFT code, 2 runs (81 atoms): 48 to 74 s each on one H100.", "r²SCAN+rVV10 points that settle a saddle, and its search for lower states, in the DFT code, 4 runs (81 atoms): 49 to 78 s each on one H100.", "r²SCAN+rVV10 single points for the adatom's vibrations in the DFT code, 2 runs (81 atoms): 37 to 73 s each on one H100.", "PBEsol points that settle a saddle, and its search for lower states, in the DFT code, 3 runs (81 atoms): 53 to 62 s each on one H100.", "RPBE points that settle a saddle, and its search for lower states, in the DFT code, 3 runs (81 atoms): 63 to 91 s each on one H100.", "r²SCAN+rVV10 relaxation of a clean slab (80 atoms): 12 s on one H100.", "r²SCAN+rVV10 single point of a clean slab, with the search for lower states, in the DFT code (80 atoms): 31 s on one H100.", "PBEsol relaxation of a clean slab (80 atoms): 11 s on one H100.", "PBEsol single point of a clean slab, with the search for lower states, in the DFT code (80 atoms): 20 s on one H100.", "RPBE relaxation of a clean slab (80 atoms): 14 s on one H100.", "RPBE single point of a clean slab, with the search for lower states, in the DFT code (80 atoms): 20 s on one H100."]}